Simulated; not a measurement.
{"material": "amorphous SiO₂/largely crystalline HfO₂ with an oxide layer of 75% Lu and 25% Be", "family": "dipole layers between amorphous silica and largely crystalline hafnia", "design": {"dopant": "Lu", "codopant": "Be", "share": 25}, "added_cations_1e14_per_cm2": {"Be": 1.81, "Lu": 5.44}, "method": "Learned potentials made this structure. NEP89 quenched the two films, and PET-MAD relaxed them, and then, with every mass set to 25 u, melted the middle of the stack at 5000 K, held it at 3200 K for 4.5 ps, cooled it to 1400 K in 9 ps and then to 100 K, and relaxed it. r²SCAN at 500 eV (PAW, Γ point, dipole correction) then relaxed it for up to 12 steps, towards 0.12 eV/Å. Atoms tagged 0 stayed where the potentials put them, and those tagged 2 moved as one body. The undoped stacks' and crystalline oxides' values were calculated beforehand in the DFT code, with the same PAW files. A threshold shift is the vacuum step of a blank, which is the same stack with a layer of HfO₂, less this stack's.", "check_against_measurements": "This method missed its check: for six elements, differences between mean shifts were 0.32 V off, where 0.25 was allowed and predicting no change gives 0.44. That supports a large change's direction, and not its size. The other quantities are unchecked. No measured shift was compared for Be. No measured shift was compared for Lu.", "limits": "There is no silicon channel, gate metal or fixed charge, and the layer was put at the interface by hand. The potentials have no explicit long-range electrostatics. PET-MAD's energies favour large dipoles more than r²SCAN's do, so it probably exaggerates differences between layers. The slab's free faces can set its gap. The melt's height is fixed by an assumed volume for each oxide, which the added thickness mostly repeats.", "note": "This is one small glass. Its step scatters from glass to glass by 0.6 to 1.2 V, depending on the layer, so only the mean of many is a prediction. A state's shares are as the DFT code divides it among the atoms, and another division would give other shares.", "zero_of_the_shifts": "The blank only adds HfO₂ to HfO₂, which should shift nothing, yet its vacuum step lies 0.26 ± 0.05 V from that of the stack with no layer, for an unknown cause. So the zero of these shifts is unsure by about that much, and those from the blank were mostly more negative than the measured ones. This layer's mean shift is negative from the blank and positive from the stack with no layer, so the calculation doesn't show which way it moves a threshold.", "threshold_shift_of_all_cells_V": {"mean": -0.246, "standard_error": 0.077, "cells": 128, "mean_from_the_stack_with_no_layer": 0.019}, "r2SCAN": {"vacuum_step_hafnia_less_silica_eV": 0.192, "slab_gap_eV": 3.718, "highest_filled_state_shares": {"O": 0.95, "Si": 0.0, "Hf": 0.04, "Lu": 0.01, "Be": 0.0}, "lowest_empty_state_shares": {"O": 0.64, "Si": 0.29, "Hf": 0.01, "Lu": 0.05, "Be": 0.01}, "threshold_shift_V": -1.8, "largest_force_left_eV_per_angstrom": 0.465, "dopants": {"Be": {"effective_coordination_number": 3.22, "oxygen_bond_angstrom": 1.577, "share_of_its_oxygens_on_Si": 0.29, "share_of_its_oxygens_on_Hf": 0.57}, "Lu": {"effective_coordination_number": 4.95, "oxygen_bond_angstrom": 2.216, "share_of_its_oxygens_on_Si": 0.48, "share_of_its_oxygens_on_Hf": 0.61}}, "Si_O_Si_bridges": 42, "oxygens_on_one_Si": 12, "O_O_bonds": 0}, "structure_from_the_learned_potentials": {"cell_angstrom": [10.5, 10.5, 28.0], "elements": "O O O Si O Si O Si O O O Si Si O Si O Si O O Si O O O Si Si O O O Si Si O Si O Si O Si O Si O Si O O Si O Si O O O O Si O O O O O O O O O O Si O Si O Si O O O O O Si O Hf Hf O Hf O O O O O O Hf O Hf Hf O Hf O Hf O O O O O Hf Hf Hf O O Hf O Hf O O O O Hf Hf O O O Hf O O O Hf O O Hf O O O Hf O O O O O O Hf O Hf O O O Hf O O Hf O O Hf O O O Lu O Lu O Be O O O O O Lu Be Lu O Lu Lu O", "tags": "1110100110100011111010010000001110010101011001001011010100111100100011102221121221221211112211121112121211212121221211222122212121112122121212211111111111111111111", "positions_angstrom": [[2.467, 5.825, 9.82], [3.535, 1.782, 11.368], [4.621, 0.218, 9.719], [3.048, 6.274, 8.37], [5.871, 5.992, 9.851], [3.704, 4.766, 5.905], [3.866, 1.414, 7.416], [3.509, 0.232, 10.891], [6.131, 6.826, 15.457], [5.513, 8.206, 5.29], [5.182, 7.762, 12.42], [8.765, 9.824, 6.223], [5.03, 0.634, 8.232], [2.208, 0.648, 5.467], [8.885, 8.032, 12.9], [3.243, 9.785, 12.145], [5.662, 7.334, 8.971], [5.93, 10.245, 12.412], [8.451, 1.625, 9.79], [8.962, 6.721, 6.414], [6.707, 4.794, 12.12], [8.94, 5.704, 7.694], [10.147, 10.12, 5.379], [2.19, 5.479, 11.375], [7.987, 1.631, 8.21], [7.657, 6.452, 5.444], [0.04, 3.918, 8.851], [5.44, 9.821, 7.341], [5.764, 9.775, 5.734], [8.961, 4.293, 8.491], [8.91, 9.183, 14.06], [6.184, 8.804, 11.667], [1.05, 1.625, 8.332], [3.611, 1.467, 5.815], [2.461, 5.691, 5.302], [3.916, 7.1, 13.156], [8.666, 0.412, 7.413], [5.921, 0.682, 13.881], [1.766, 6.825, 7.549], [1.06, 0.094, 8.84], [6.324, 6.992, 7.488], [7.95, 4.384, 9.775], [3.802, 3.205, 10.666], [6.371, 1.542, 8.283], [6.106, 6.777, 5.882], [7.697, 8.33, 11.85], [8.414, 3.063, 7.561], [5.112, 5.533, 5.479], [2.146, 10.348, 10.017], [1.471, 6.856, 5.94], [6.017, 8.554, 10.017], [10.247, 10.297, 9.737], [4.819, 0.511, 5.139], [0.78, 4.801, 11.753], [8.879, 8.308, 6.819], [5.319, 3.518, 10.236], [3.632, 4.993, 7.526], [3.628, 3.132, 5.493], [10.282, 7.881, 12.147], [0.366, 2.278, 10.756], [9.658, 1.018, 10.651], [1.941, 4.605, 14.652], [1.202, 9.896, 5.885], [1.726, 8.403, 5.406], [6.511, 4.673, 10.54], [1.096, 9.805, 7.49], [4.09, 7.516, 8.569], [7.354, 10.024, 5.406], [4.516, 1.604, 13.867], [2.627, 3.266, 9.528], [1.093, 2.858, 9.344], [10.402, 6.494, 5.672], [4.336, 9.238, 22.427], [9.593, 9.233, 22.44], [5.483, 0.485, 22.861], [0.764, 0.21, 17.387], [1.169, 4.394, 19.202], [0.556, 2.233, 21.043], [8.622, 6.604, 17.259], [5.808, 5.737, 21.042], [5.479, 3.988, 22.857], [7.673, 9.141, 17.078], [4.332, 5.734, 22.427], [8.339, 2.233, 20.856], [3.323, 9.369, 18.65], [1.674, 0.485, 21.325], [8.956, 3.88, 18.012], [6.692, 5.505, 14.07], [5.379, 2.221, 17.105], [9.971, 5.616, 18.572], [0.559, 9.235, 21.044], [8.334, 5.737, 20.856], [1.882, 0.273, 19.135], [10.03, 7.418, 19.405], [3.856, 4.027, 18.796], [1.668, 7.484, 21.321], [6.968, 3.626, 16.857], [4.864, 2.453, 19.057], [2.487, 7.551, 19.104], [3.042, 0.49, 22.8], [6.124, 0.168, 17.278], [0.236, 7.479, 22.855], [2.688, 5.58, 18.617], [5.478, 7.485, 22.858], [6.082, 5.37, 17.536], [7.11, 0.504, 19.195], [8.297, 0.485, 22.818], [6.572, 7.339, 17.462], [4.333, 2.234, 22.429], [5.486, 4.227, 15.342], [3.082, 5.731, 20.838], [8.058, 4.411, 15.139], [1.67, 3.983, 21.322], [3.087, 9.246, 20.84], [0.276, 6.816, 14.861], [5.814, 9.238, 21.048], [8.562, 1.986, 18.768], [7.749, 1.656, 16.966], [3.039, 3.986, 22.796], [9.59, 2.231, 22.439], [0.554, 5.732, 21.039], [9.756, 0.392, 18.845], [8.293, 7.486, 22.813], [6.924, 3.986, 21.338], [0.236, 3.982, 22.857], [3.214, 7.873, 14.416], [3.086, 2.233, 20.839], [1.219, 10.372, 13.985], [3.04, 7.487, 22.79], [1.047, 5.969, 17.263], [8.905, 8.92, 18.862], [7.202, 7.704, 19.299], [9.588, 5.731, 22.438], [4.58, 0.473, 18.716], [8.292, 3.984, 22.812], [8.342, 9.243, 20.857], [2.068, 6.351, 15.543], [0.24, 0.482, 22.86], [2.578, 9.89, 16.73], [6.928, 0.486, 21.342], [6.738, 3.316, 19.066], [5.813, 2.235, 21.049], [6.923, 7.486, 21.339], [10.098, 2.993, 13.28], [10.362, 8.988, 17.215], [3.648, 5.923, 16.75], [9.272, 7.993, 15.789], [10.498, 1.402, 16.09], [9.468, 1.055, 14.246], [5.088, 8.748, 17.655], [0.251, 3.36, 12.011], [4.491, 5.677, 13.649], [3.3, 4.269, 11.811], [9.671, 0.431, 12.095], [8.463, 6.586, 13.652], [2.617, 6.81, 12.184], [3.193, 10.083, 14.669], [5.098, 5.53, 16.296], [9.979, 4.911, 14.222], [7.338, 1.378, 14.031], [0.981, 9.537, 12.144], [3.826, 3.658, 14.102], [5.51, 10.28, 15.228]]}, "structure_after_r2SCAN": {"cell_angstrom": [10.5, 10.5, 28.0], "elements": "O O O Si O Si O Si O O O Si Si O Si O Si O O Si O O O Si Si O O O Si Si O Si O Si O Si O Si O Si O O Si O Si O O O O Si O O O O O O O O O O Si O Si O Si O O O O O Si O Hf Hf O Hf O O O O O O Hf O Hf Hf O Hf O Hf O O O O O Hf Hf Hf O O Hf O Hf O O O O Hf Hf O O O Hf O O O Hf O O Hf O O O Hf O O O O O O Hf O Hf O O O Hf O O Hf O O Hf O O O Lu O Lu O Be O O O O O Lu Be Lu O Lu Lu O", "tags": "1110100110100011111010010000001110010101011001001011010100111100100011102221121221221211112211121112121211212121221211222122212121112122121212211111111111111111111", "positions_angstrom": [[2.444, 5.794, 9.763], [3.569, 1.838, 11.306], [4.664, 0.184, 9.725], [3.048, 6.274, 8.37], [5.819, 5.946, 9.833], [3.704, 4.766, 5.905], [3.866, 1.414, 7.416], [3.493, 0.27, 10.84], [6.785, 6.557, 14.982], [5.513, 8.206, 5.29], [5.38, 7.723, 12.084], [8.765, 9.824, 6.223], [5.03, 0.634, 8.232], [2.208, 0.648, 5.467], [9.366, 7.435, 12.388], [3.26, 9.866, 12.127], [5.676, 7.298, 8.941], [6.533, 10.05, 12.147], [8.51, 1.596, 9.806], [8.962, 6.721, 6.414], [6.526, 4.457, 11.998], [8.94, 5.704, 7.694], [10.147, 10.12, 5.379], [2.332, 5.495, 11.331], [7.987, 1.631, 8.21], [7.657, 6.452, 5.444], [0.04, 3.918, 8.851], [5.44, 9.821, 7.341], [5.764, 9.775, 5.734], [8.961, 4.293, 8.491], [9.627, 8.614, 13.5], [6.584, 8.592, 11.449], [0.936, 1.61, 8.303], [3.611, 1.467, 5.815], [2.461, 5.691, 5.302], [4.222, 7.084, 12.936], [8.666, 0.412, 7.413], [6.493, 0.498, 13.573], [1.766, 6.825, 7.549], [1.015, 0.086, 8.841], [6.324, 6.992, 7.488], [7.934, 4.384, 9.748], [3.82, 3.199, 10.464], [6.371, 1.542, 8.283], [6.106, 6.777, 5.882], [7.929, 7.739, 11.666], [8.414, 3.063, 7.561], [5.112, 5.533, 5.479], [2.177, 10.427, 9.94], [1.471, 6.856, 5.94], [6.306, 8.512, 9.816], [10.225, 10.26, 9.735], [4.819, 0.511, 5.139], [1.025, 4.704, 11.768], [8.879, 8.308, 6.819], [5.316, 3.426, 9.921], [3.632, 4.993, 7.526], [3.628, 3.132, 5.493], [10.639, 7.61, 11.434], [0.408, 2.275, 10.765], [9.722, 0.977, 10.704], [2.576, 4.169, 14.47], [1.202, 9.896, 5.885], [1.726, 8.403, 5.406], [6.442, 4.562, 10.395], [1.096, 9.805, 7.49], [4.09, 7.516, 8.569], [7.354, 10.024, 5.406], [5.071, 1.374, 13.538], [2.605, 3.217, 9.402], [1.057, 2.83, 9.322], [10.402, 6.494, 5.672], [5.284, 8.947, 21.958], [10.54, 8.942, 21.97], [6.43, 0.194, 22.392], [1.676, 0.128, 17.116], [1.948, 4.096, 18.717], [1.504, 1.942, 20.574], [9.57, 6.304, 16.418], [6.756, 5.446, 20.573], [6.426, 3.697, 22.387], [8.624, 8.93, 16.565], [5.28, 5.444, 21.957], [9.286, 1.942, 20.387], [4.239, 9.065, 18.23], [2.621, 0.194, 20.856], [9.644, 3.737, 17.518], [7.335, 5.147, 13.764], [6.077, 1.85, 16.747], [10.774, 5.339, 18.134], [1.507, 8.944, 20.575], [9.281, 5.446, 20.386], [2.851, 0.054, 18.751], [10.804, 7.146, 18.852], [4.652, 3.723, 18.286], [2.616, 7.193, 20.852], [7.509, 3.367, 16.528], [5.617, 2.129, 18.704], [3.315, 7.274, 18.684], [3.99, 0.199, 22.331], [6.933, -0.132, 16.897], [1.183, 7.189, 22.385], [3.486, 5.296, 18.175], [6.426, 7.195, 22.389], [6.855, 5.207, 17.112], [8.149, 0.164, 18.642], [9.244, 0.195, 22.349], [7.558, 7.095, 16.921], [5.281, 1.944, 21.96], [6.013, 4.026, 15.0], [4.029, 5.441, 20.368], [8.575, 4.028, 14.854], [2.617, 3.692, 20.853], [4.035, 8.955, 20.37], [1.15, 6.66, 14.347], [6.761, 8.947, 20.578], [9.537, 1.73, 18.12], [8.497, 1.392, 16.36], [3.986, 3.696, 22.326], [10.538, 1.94, 21.97], [1.501, 5.441, 20.57], [10.723, 0.184, 18.6], [9.241, 7.195, 22.343], [7.872, 3.695, 20.869], [1.183, 3.691, 22.388], [3.695, 7.928, 14.215], [4.034, 1.942, 20.369], [1.394, 10.136, 14.373], [3.987, 7.196, 22.321], [1.81, 5.667, 16.78], [9.794, 8.79, 18.431], [8.141, 7.396, 18.766], [10.535, 5.44, 21.969], [5.554, 0.104, 18.481], [9.24, 3.694, 22.343], [9.29, 8.952, 20.387], [2.903, 6.021, 15.099], [1.187, 0.191, 22.39], [3.501, 9.845, 16.442], [7.876, 0.196, 20.872], [7.518, 2.987, 18.59], [6.76, 1.944, 20.579], [7.871, 7.195, 20.87], [10.641, 2.899, 13.447], [11.349, 8.876, 16.971], [4.418, 5.835, 16.424], [10.386, 8.006, 15.379], [11.081, 1.608, 16.414], [9.899, 1.222, 14.459], [6.004, 8.46, 17.22], [0.53, 3.296, 12.081], [4.602, 5.679, 13.617], [3.546, 4.336, 11.591], [9.943, 0.428, 12.171], [9.142, 5.984, 13.154], [2.861, 6.829, 12.052], [3.763, 10.052, 14.386], [5.815, 5.414, 15.899], [10.598, 4.748, 14.539], [7.848, 1.292, 13.69], [0.98, 9.334, 12.4], [4.398, 3.485, 13.663], [6.161, 10.049, 14.872]]}, "run_times": ["melt and quench of 2 cells with the learned potential PET-MAD, 64 runs (163 atoms): 2,660 to 5,688 s each on 4 vCPUs (AMD EPYC, Intel Xeon).", "r²SCAN relaxation, 128 runs (163 atoms): 134 to 571 s each on 16 vCPUs (AMD EPYC, Intel Xeon).", "HSE06 single point, 4 runs (163 atoms): 427 to 854 s each on 16 vCPUs (AMD EPYC, Intel Xeon)."]}